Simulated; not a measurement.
{"property": "hyperfine couplings of a paramagnetic defect, as ESR and ENDOR would see them", "host": "germanium", "formula": "Ge", "defect": "an interstitial C", "symbol": "C_i", "charge": 1, "spin_S": "1/2", "method": "Every coupling is calculated by DFT, and not measured, in the plane-wave PAW program VASP 6.6.1 (a patched build), with the tensors as in Szász, Hornos, Marsman and Gali (Phys. Rev. B 88, 075202). Each is under its method's name: the screened hybrid HSE06; DD-PBE0, an unscreened hybrid with a share of 1/ε∞ = 0.065 of exact exchange (with ε∞ from HSE06 in our DFT code); the meta-GGA r²SCAN; or the GGA PBEsol. With less exact exchange a trapped carrier tends to spread further. The cell has 216 sites, on the measured lattice (at 298 K, doi:10.1107/S0021889875010965), with one mean-value k-point, a cutoff of 400 eV and the PAW files C and Ge_GW. The starting structure and the spin came from an earlier search over sites, shapes and spins, in r²SCAN and HSE06 in our DFT code. HSE06 relaxed it at that spin, aiming at forces under 0.05 eV/Å. Each method was then made self-consistent at that one structure and spin, from HSE06's orbitals. To show the one k-point's error, which is probably smaller in the hybrids, PBEsol was also run on a 2×2×2 Monkhorst–Pack mesh. The contact term includes VASP's perturbative term for the core's polarisation at C, which VASP finds with a GGA's potential in every method. It leaves out the frozen core's polarisation at Ge. No quadrupole coupling is given for Ge, as the field gradient there depends too much on the PAW file or on spin–orbit coupling. The calculation is scalar-relativistic, with no spin–orbit coupling, and so has no g shift and no orbital term. It has no vibrations either. Nuclear spins, moments and abundances are from EasySpin's table, after Stone (IAEA INDC(NDS)-0658 and 0650).", "lab_check": "For nuclei other than transition-metal guests' own, the method passed its check against 73 measured couplings of 45 centres: HSE06's median error in a coupling's size was 7%, with 65 within 30%. DD-PBE0's was 7%, r²SCAN's 10% and PBEsol's 19%. HSE06's median error in 16 measured quadrupole couplings' sizes was 8%, and 58 of 71 centres had the point group of their source's model. Signs weren't checked, and many of the measured values were read from abstracts or from others' tables. Another 8 measured centres have no finished calculation.", "known_error": "In tests in HSE06 on a few centres, the largest coupling of the atom with the most spin changed by up to 7% in a cell twice as large (5 centres, in SiC, AlN, Si₃N₄ and HfO₂), by up to 3% with a higher cutoff and finer grids (9 centres), and by under 1% when relaxed further (10). In the first two of those tests, weaker couplings changed by up to 11% and 6%. All of those were at the Γ point. For five more centres in smaller cells of InGaZnO₄, In₂O₃ and ZnO, three of them at a mean-value point, the higher cutoff and finer grids changed none by over 4%. In narrower gaps the spin reaches further, and the errors are larger: for Se⁺ in Si, in PBEsol, 512 sites on a mesh changed the nearest Si's coupling by about 20%, and a weaker one by over a factor of two. Each PAW file was tested on a few small radicals or free ions, against all-electron X2C in PySCF in the same functional, with the coupling's operator by our own code. Each isotope below has VASP's error in a for the worst test with s-like spin, and for the worst with pure p or d spin, whose a comes from polarisation alone, where there was such a test. Those errors are percentages of the all-electron HSE06 value, and a positive one lies on the side away from zero. With p or d spin, much of r²SCAN's and PBEsol's difference from HSE06 in a is this error in the core's treatment, so b and the atoms' spins compare the functionals more fairly. The field gradients weren't tested in that way. Quadrupole couplings of B, Zn, Ga, Ge and In may be somewhat off. Searching 47 defects again, with three times the random moves, found a state that was over 0.1 eV lower at 5 of their 154 stable charges (3%), all in oxides.", "definitions": "Couplings are for H = S·A·I, with the state's whole spin S, and include the sign of the isotope's magnetic moment. The isotropic part a is the contact term. The axial part b is half of the dipolar principal value of largest size, so an axial tensor has a + 2b along its axis and a − b across it. At g = 2, 28.0 MHz splits a line by 1 mT. Vzz is the electric field gradient's principal value of largest size, and η is |Vxx − Vyy|/|Vzz|. In the methods other than HSE06, b and Vzz are from the principal values whose axes lie nearest to HSE06's. An atom's spin is the net spin, in electrons, of all the space that is nearer to it than to any other atom, so a vacancy's is shared among its neighbours. The parts by angular momentum are those within its PAW sphere, which misses much of a diffuse orbital and can take in some of a neighbour's. Places are in Å from the defect's middle. They and the axes are in the Cartesian frame of the primitive cell below. A small v is a vacancy.", "structure_in_HSE06": {"in_words": "One C lies between the sites, with 3 Ge at 1.86 to 1.95 Å.", "atoms_as_element_x_y_z_spin": ["C 0.00 0.00 0.00 0.67", "Ge 0.00 -1.86 0.01 -0.01", "Ge 1.30 0.62 1.31 -0.01", "Ge -1.31 0.62 -1.30 -0.01"]}, "spin_on_all_atoms_by_element": {"HSE06": {"C": 0.67, "Ge": 0.33}, "DD-PBE0": {"C": 0.59, "Ge": 0.41}, "r²SCAN": {"C": 0.67, "Ge": 0.33}, "PBEsol": {"C": 0.51, "Ge": 0.49}, "PBEsol on the mesh": {"C": 0.5, "Ge": 0.5}}, "isotopes": {"¹³C": {"I": "1/2", "γ/2π_MHz/T": 10.708, "natural_abundance_percent": 1.07, "tests_on_radicals": {"with s-like spin": {"all_electron_a_in_HSE06_MHz": 288, "VASP's_error_percent": {"HSE06": 1, "r²SCAN": 9, "PBEsol": 5}}, "with pure p spin": {"all_electron_a_in_HSE06_MHz": 83.2, "VASP's_error_percent": {"HSE06": 5, "r²SCAN": 40, "PBEsol": 19}}, "VASP's_error_in_b_in_HSE06_percent": 3}}, "⁷³Ge": {"I": "9/2", "γ/2π_MHz/T": -1.49, "Q_barn": -0.19, "natural_abundance_percent": 7.73, "tests_on_radicals": {"with s-like spin": {"all_electron_a_in_HSE06_MHz": -209, "VASP's_error_percent": {"HSE06": 1, "r²SCAN": -2, "PBEsol": 1}}, "with pure p spin": {"all_electron_a_in_HSE06_MHz": -60.2, "VASP's_error_percent": {"HSE06": -3, "r²SCAN": -14, "PBEsol": 0}}, "VASP's_error_in_b_in_HSE06_percent": 1}}}, "about_the_shells": "No symmetry was imposed on the runs. The approximate point group has those of the crystal's operations that keep the nearby atoms within 0.07 Å (0.2 Å in a flexible network, if its bonds match), and the main spins and their couplings within 15%, in HSE06 or on a mesh if one was run. Spins and tensors are averaged over it, since the supercell and its k-point often have less symmetry than the defect. Where they split like nuclei by more than that, the group found is too low. A shell is the nuclei of one element that lie about as far from the defect's middle and whose principal values match within about 5% of the largest, by symmetry or by chance. Its values are their mean, and its place, neighbours and axis are those of one of them. Only the defect's own atoms, those with the most spin and the most strongly coupled are given, and none that lies nearly as close to the defect's image in the next cell. The values are for one frozen structure, whose spin can be gathered on fewer atoms than ESR finds. A real centre that hops or tunnels between like distortions shows their average, and one on another of the host's sites may differ.", "approximate_point_group": "C2v", "shells": [{"nucleus": "¹³C", "count": 1, "role": "the defect's own and the one with the most spin in HSE06", "place_Å": "0.00 0.00 0.00", "neighbours": "3 Ge at 1.86 to 1.95 Å", "spin_on_each_atom": {"HSE06": 0.671, "DD-PBE0": 0.591, "r²SCAN": 0.671, "PBEsol": 0.51, "PBEsol on the mesh": 0.498}, "spin_in_its_sphere_in_HSE06": {"s": 0.024, "p": 0.334}, "isotropic_a_MHz": {"HSE06": 91.0, "DD-PBE0": 66.9, "r²SCAN": 154, "PBEsol": 56.5, "PBEsol on the mesh": 54.9}, "core's_part_of_a_in_HSE06_MHz": -70.1, "axial_b_MHz": {"HSE06": 58.4, "DD-PBE0": 52.3, "r²SCAN": 60.2, "PBEsol": 43.9, "PBEsol on the mesh": 42.9}, "principal_values_in_HSE06_MHz": [208, 32.8, 32.4], "axis_of_b_in_HSE06": "0.71 0.00 -0.71"}, {"nucleus": "⁷³Ge", "count": 2, "place_Å": "-1.57 -2.74 1.58", "from_the_nearest_atom_with_the_most_spin_Å": 3.53, "neighbours": "4 Ge at 2.39 to 2.45 Å", "spin_on_each_atom": {"HSE06": 0.039, "DD-PBE0": 0.039, "r²SCAN": 0.04, "PBEsol": 0.037, "PBEsol on the mesh": 0.036}, "spin_in_its_sphere_in_HSE06": {"s": 0.004, "p": 0.024}, "isotropic_a_MHz": {"HSE06": -12.2, "DD-PBE0": -13.2, "r²SCAN": -14.0, "PBEsol": -15.3, "PBEsol on the mesh": -14.9}, "axial_b_MHz": {"HSE06": -2.54, "DD-PBE0": -2.47, "r²SCAN": -2.56, "PBEsol": -2.23, "PBEsol on the mesh": -2.16}, "principal_values_in_HSE06_MHz": [-17.2, -9.7, -9.53], "axis_of_b_in_HSE06": "0.51 0.69 -0.51"}, {"nucleus": "⁷³Ge", "count": 1, "place_Å": "0.00 -1.86 0.01", "from_the_nearest_atom_with_the_most_spin_Å": 1.86, "neighbours": "1 C at 1.86 Å and 2 Ge at 2.39 Å", "spin_on_each_atom": {"HSE06": -0.006, "DD-PBE0": 0.002, "r²SCAN": -0.01, "PBEsol": 0.007, "PBEsol on the mesh": 0.005}, "spin_in_its_sphere_in_HSE06": {"s": -0.005, "p": -0.019, "d": 0.016}, "isotropic_a_MHz": {"HSE06": 15.3, "DD-PBE0": 10.1, "r²SCAN": 11.1, "PBEsol": 6.96, "PBEsol on the mesh": 7.68}, "axial_b_MHz": {"HSE06": 0.37, "DD-PBE0": 0.31, "r²SCAN": 0.47, "PBEsol": 0.31, "PBEsol on the mesh": 0.28}, "principal_values_in_HSE06_MHz": [16.1, 15.0, 14.9], "axis_of_b_in_HSE06": "0.00 1.00 0.00"}, {"nucleus": "⁷³Ge", "count": 4, "place_Å": "2.89 1.87 -0.04", "from_the_nearest_atom_with_the_most_spin_Å": 3.44, "neighbours": "4 Ge at 2.43 to 2.45 Å", "spin_on_each_atom": {"HSE06": 0.028, "DD-PBE0": 0.028, "r²SCAN": 0.028, "PBEsol": 0.028, "PBEsol on the mesh": 0.029}, "spin_in_its_sphere_in_HSE06": {"s": 0.004, "p": 0.015, "d": 0.001}, "isotropic_a_MHz": {"HSE06": -11.9, "DD-PBE0": -11.7, "r²SCAN": -12.6, "PBEsol": -11.8, "PBEsol on the mesh": -10.4}, "axial_b_MHz": {"HSE06": -1.67, "DD-PBE0": -1.64, "r²SCAN": -1.68, "PBEsol": -1.55, "PBEsol on the mesh": -1.63}, "principal_values_in_HSE06_MHz": [-15.3, -10.4, -10.1], "axis_of_b_in_HSE06": "0.58 0.61 -0.53"}, {"nucleus": "⁷³Ge", "count": 2, "place_Å": "1.30 0.62 1.31", "from_the_nearest_atom_with_the_most_spin_Å": 1.95, "neighbours": "1 C at 1.95 Å and 3 Ge at 2.43 to 2.55 Å", "spin_on_each_atom": {"HSE06": -0.005, "DD-PBE0": 0.002, "r²SCAN": -0.01, "PBEsol": 0.007, "PBEsol on the mesh": 0.008}, "spin_in_its_sphere_in_HSE06": {"s": -0.004, "p": -0.018, "d": 0.011}, "isotropic_a_MHz": {"HSE06": 10.4, "DD-PBE0": 6.86, "r²SCAN": 7.44, "PBEsol": 5.48, "PBEsol on the mesh": 5.7}, "axial_b_MHz": {"HSE06": 0.48, "DD-PBE0": 0.41, "r²SCAN": 0.62, "PBEsol": 0.41, "PBEsol on the mesh": 0.42}, "principal_values_in_HSE06_MHz": [11.4, 10.4, 9.43]}, {"nucleus": "⁷³Ge", "count": 4, "place_Å": "4.27 3.22 1.43", "from_the_nearest_atom_with_the_most_spin_Å": 5.54, "neighbours": "4 Ge at 2.43 to 2.45 Å", "spin_on_each_atom": {"HSE06": 0.011, "DD-PBE0": 0.012, "r²SCAN": 0.011, "PBEsol": 0.012, "PBEsol on the mesh": 0.012}, "spin_in_its_sphere_in_HSE06": {"s": 0.001, "p": 0.005}, "isotropic_a_MHz": {"HSE06": -3.12, "DD-PBE0": -3.63, "r²SCAN": -3.66, "PBEsol": -4.24, "PBEsol on the mesh": -3.5}, "axial_b_MHz": {"HSE06": -0.61, "DD-PBE0": -0.64, "r²SCAN": -0.63, "PBEsol": -0.63, "PBEsol on the mesh": -0.66}, "principal_values_in_HSE06_MHz": [-4.34, -2.56, -2.46], "axis_of_b_in_HSE06": "0.65 0.59 0.48"}, {"nucleus": "⁷³Ge", "count": 4, "place_Å": "5.67 4.61 0.00", "from_the_nearest_atom_with_the_most_spin_Å": 7.31, "neighbours": "4 Ge at 2.44 to 2.45 Å", "spin_on_each_atom": {"HSE06": 0.004, "DD-PBE0": 0.005, "r²SCAN": 0.005, "PBEsol": 0.006, "PBEsol on the mesh": 0.006}, "spin_in_its_sphere_in_HSE06": {"p": 0.002}, "isotropic_a_MHz": {"HSE06": -1.32, "DD-PBE0": -1.45, "r²SCAN": -1.64, "PBEsol": -1.57, "PBEsol on the mesh": -1.09}, "axial_b_MHz": {"HSE06": -0.23, "DD-PBE0": -0.27, "r²SCAN": -0.25, "PBEsol": -0.31, "PBEsol on the mesh": -0.35}, "principal_values_in_HSE06_MHz": [-1.77, -1.11, -1.06], "axis_of_b_in_HSE06": "0.64 0.56 -0.52"}, {"nucleus": "⁷³Ge", "count": 4, "place_Å": "-4.31 -5.38 1.45", "from_the_nearest_atom_with_the_most_spin_Å": 7.04, "neighbours": "4 Ge at 2.43 to 2.45 Å", "spin_on_each_atom": {"HSE06": 0.004, "DD-PBE0": 0.004, "r²SCAN": 0.004, "PBEsol": 0.005, "PBEsol on the mesh": 0.004}, "spin_in_its_sphere_in_HSE06": {"p": 0.002}, "isotropic_a_MHz": {"HSE06": -1.2, "DD-PBE0": -1.38, "r²SCAN": -1.54, "PBEsol": -1.66, "PBEsol on the mesh": -1.21}, "axial_b_MHz": {"HSE06": -0.16, "DD-PBE0": -0.17, "r²SCAN": -0.16, "PBEsol": -0.16, "PBEsol on the mesh": -0.15}, "principal_values_in_HSE06_MHz": [-1.52, -1.06, -1.03], "axis_of_b_in_HSE06": "0.60 0.59 -0.54"}], "agreement_between_methods": {"about": "Each is against HSE06. The overlap is 1 − Σ|s − s′|/Σ(|s| + |s′|) over all atoms, and is 1 where their spins are the same. The counts and the mean are over the shells above that have a principal value of 5 MHz or more in HSE06, and the mean is of the changes' sizes, in the principal value whose axis lies nearest to that of HSE06's largest.", "DD-PBE0": {"overlap_of_the_atoms'_spins": 0.92, "shells_with_the_same_sign_of_a": "5 of 5", "same_strongest_shell": true, "mean_change_in_the_largest_principal_value_percent": 18}, "r²SCAN": {"overlap_of_the_atoms'_spins": 0.98, "shells_with_the_same_sign_of_a": "5 of 5", "same_strongest_shell": true, "mean_change_in_the_largest_principal_value_percent": 19}, "PBEsol": {"overlap_of_the_atoms'_spins": 0.84, "shells_with_the_same_sign_of_a": "5 of 5", "same_strongest_shell": true, "mean_change_in_the_largest_principal_value_percent": 29}}, "host_crystal": {"space_group": "Fd-3m", "primitive_cell_Å": ["0.0000 2.8289 -2.8289", "-2.8285 -2.8288 0.0000", "0.0000 2.8289 2.8289"], "supercell_matrix": [[3, 6, 3], [3, 0, 3], [3, 0, -3]], "nearest_image_Å": 17}, "run_times": ["a rough start in PBEsol or PBEsol+U, an HSE06 relaxation, and the couplings in HSE06 and then in the three other methods, and in PBEsol on a mesh, in VASP (217 atoms): 15,582 s on 32 vCPUs (Intel Xeon)."]}